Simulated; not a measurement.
{"formula": "Sr2RuO4", "space_group": "I4_1/acd", "property": "altermagnetism and spin splitting", "method": {"name": "r²SCAN", "program": "dft", "known_error": "Its classing of a given order agreed with a second analysis for all 137 antiferromagnets in our tests, so it is as sure as the calculated order and structure."}, "notes": ["These values belong to the calculated collinear order, which may well not be the real one, and another order would have others.", "The remaining notes are on the crystal's structure and ground state.", "Without a U, r²SCAN can turn an insulating oxide or halide with moments into a metal.", "r²SCAN can give a metal moments that are too large, or that the real one lacks, and can choose the wrong order."], "caution": "The crystal's structure or ground state is in some doubt; see the notes after the results.", "structure": {"origin_choice": 2, "cell": {"a": 5.468, "c": 25.71}, "sites": [["Sr", "16d", 0, 0.25, 0.051], ["Ru", "8a", 0, 0.25, 0.375], ["O", "16d", 0, 0.25, 0.2947], ["O", "16f", 0.2168, 0.4668, 0.125]], "relaxed_in": "r²SCAN", "starting_structure": "a calculated one from the Alexandria database"}, "values": {"is_altermagnet": false, "largest_spin_moment_within_a_sphere_μB": 1.1, "best_other_order_less_best_altermagnet_meV_per_magnetic_atom": -185}, "ground_state": {"method": "r²SCAN", "program": "dft", "energy_above_hull_meV_per_atom": 0, "magnetic_order": "antiferromagnetic", "kind_of_order_is_decided_in_this_method": false}, "notes_on_the_results": {"notes": ["In the calculated order, spins are parallel out to 5.47 Å, and opposed in half of the Ru–Ru pairs at 6.98 Å and in none at 7.73 Å. The real crystal's pattern can be another.", "It isn't an altermagnet, since a translation takes one spin's atoms to the other's, which makes the two spins' bands the same at every k-point. Of the orders that were searched, the best altermagnet lies 185 meV per Ru higher. That compares the best order of each sort on the structure and k-points of the search's rougher runs, and so leaves out what each gains by relaxing.", "The remaining notes are on the crystal's structure and ground state.", "The magnetic order is undecided, since the lowest states are too close to rank with confidence.", "The ground state leaves out spin–orbit coupling, which is strong on Ru, and can change or remove the moments, and with them the order and any gap."]}}